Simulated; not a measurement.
{"formula": "Ba3CuNb2O9", "space_group": "C2/m", "property": "altermagnetism and spin splitting", "method": {"name": "r²SCAN+U (U = 3 eV on Cu)", "program": "dft", "known_error": "Its classing of a given order agreed with a second analysis for all 137 antiferromagnets in our tests, so it is as sure as the calculated order and structure."}, "notes": ["The remaining notes are on the crystal's structure and ground state.", "In our tests on ten oxides and oxychlorides of divalent Cu, the gap in r²SCAN with a U missed measured ones by 0.4 eV on average, and was from 1.0 too narrow to 0.4 too wide.", "r²SCAN+U can choose the wrong magnetic order, or give one to a crystal that really has none.", "With a U, an order of the d orbitals can distort a crystal far more than it really does."], "values": {"is_altermagnet": false, "largest_spin_moment_within_a_sphere_μB": 0.74}, "structure": {"cell": {"a": 10.232, "b": 5.674, "c": 7.125, "beta": 93.56}, "sites": [["Ba", "2a", 0, 0, 0], ["Ba", "4i", 0.3307, 0, 0.6645], ["Cu", "2c", 0, 0, 0.5], ["Nb", "4i", 0.3384, 0, 0.1773], ["O", "2b", 0, 0.5, 0], ["O", "4e", 0.25, 0.25, 0], ["O", "4i", 0.1885, 0, 0.3193], ["O", "8j", 0.0768, 0.251, 0.6739]], "relaxed_in": "r²SCAN+U (U = 3 eV on Cu)", "starting_structure": "a calculated one from the Alexandria database"}, "ground_state": {"method": "r²SCAN+U", "program": "dft", "energy_above_hull_meV_per_atom": 0, "magnetic_order": "antiferromagnetic"}, "notes_on_the_results": {"notes": ["In the calculated order, spins are opposed in all of the Cu–Cu pairs at 5.67 Å and in half at 5.85 Å. The real crystal's pattern can be another.", "It isn't an altermagnet, since a translation takes one spin's atoms to the other's, which makes the two spins' bands the same at every k-point. None of the orders that were searched is one.", "The remaining notes are on the crystal's structure and ground state.", "The crystal's relaxation began in space group P-3m1 with 15 atoms in the primitive cell, and didn't keep that symmetry."]}}